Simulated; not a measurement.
{"title": "H₂O breaking the Hf–O back bond of (*O)₂HfF₂, on α-cristobalite SiO₂(101) with 4.9 single silanols per nm² (after 1 HF)", "sort": "cleavage of a back bond", "process": "chemical etching, by neutral molecules or atoms in a vacuum, with no ions, light or solvent", "equation": "(*O)₂HfF₂ + H₂O(g) → (*O)HfF₂(OH) + *OH", "notation": "A star marks an atom that is bound to the rest of the solid, a dot a dangling bond, and (g) one molecule or atom in the gas.", "surface": "α-cristobalite SiO₂(101) with 4.9 single silanols per nm². Hf took the place of the reacting Si atom. On the reacting Hf atom, F took the place of OH. The surface had already been through (*O)₃HfF + HF(g) → (*O)₂HfF₂···*OH. Each earlier step gave the lowest such product that a search found, whatever its barrier. The reacting atom also has a dative bond to *OH, which the step's equation leaves out.", "molecules": ["H₂O, water"], "series": [{"series": "A molecule breaks one of a surface atom's bonds (the proton's relay: none; the surface: α-cristobalite SiO₂(101) with 4.9 single silanols per nm²; the site: 1; the bond: to *O (a back bond); the atom's end groups: F₂; the atom's bonds to the solid: 2; the earlier steps: 1 × HF; the reacting element: Hf)", "what_changes": "the etchant", "here": "H₂O"}, {"series": "A molecule breaks one of a surface atom's bonds (the etchant: H₂O; the proton's relay: none; the surface: α-cristobalite SiO₂(101) with 4.9 single silanols per nm²; the site: 1; the bond: to *O (a back bond); the atom's end groups: F₂; the atom's bonds to the solid: 2; the earlier steps: 1 × HF)", "what_changes": "the reacting element", "here": "Hf"}, {"series": "A molecule breaks one of a surface atom's bonds (the etchant: H₂O; the proton's relay: none; the surface: α-cristobalite SiO₂(101) with 4.9 single silanols per nm²; the site: 1; the atom's end groups at first: F; the reacting element: Hf; the kind of bond: one to the solid; the earlier steps' gas: HF)", "what_changes": "the number of earlier steps on that atom", "here": "1, (*O)₂HfF₂, bond to *O (a back bond)"}], "method": {"slab": "The slab was cut from the bulk crystal, with two sheets of tetrahedra. Its lowest layers are held at the bulk's places, and their cut bonds are capped with H. Its top was annealed with the learned potential PET-MAD-S 1.6, and r²SCAN+rVV10 then chose among several forms. For this record DFT relaxed all but the 40 held atoms of the slab's 113 (HfSi₃₁H₁₆O₆₃F₂), in a periodic cell of 12.86 by 12.86 Å at 99° (1.63 nm²) that is 25 Å high. The cell's sides and the held atoms' places were set beforehand, with our DFT code, another plane-wave PAW code.", "dft": "Plane-wave PAW DFT in VASP 6.6.1, with a cutoff of 500 eV, the Γ point alone, Gaussian smearing of 0.01 eV and a dipole correction. Each gas is one molecule in a box, at the same cutoff. The PAW datasets are VASP's F_GW_new, H_GW, Hf_sv_GW, O_GW_new and Si, whose projectors are applied in real space on slabs. Structures were converged on r²SCAN+rVV10's own forces, to 0.03 eV/Å unless a doubt says otherwise, by our optimiser, in which a learned potential only chooses the next point. Each energy is then a single point from a fresh start, with its total moment held at a whole number. Where a closed shell on a slab had orbitals that polarise easily, or a narrow gap, a start with opposed moments was tried too, and a triplet if that won, if the gap was narrow or, in r²SCAN+rVV10, if one atom had filled and empty levels close together. A molecule with a small gap was tried at other total moments. Other methods began from r²SCAN+rVV10's moments, and on a slab kept an open shell's total. The lowest state is given, and that search can miss a lower one. The values in HSE06-D3(BJ), rev-vdW-DF2 and RPBE are such single points on r²SCAN+rVV10's structures, and not those methods' own minima or saddles. RPBE has no dispersion term, so can put a state that dispersion binds, as it does a large adsorbed molecule, far too high. The values on a finer k-mesh are single points on the same structures. Short launches in RPBE start each run, seed its spins, and print the charges of r²SCAN+rVV10's orbitals, which they then hold still. Their energies and forces, of which VASP can warn, aren't used. HSE06's exact exchange is on VASP's coarser grid (PRECFOCK = Fast), which by an estimate puts about 1% of such cases off by 0.02 to 0.05 eV, or over 10% of a small value.", "search": "Paths were searched with the potential PET-MAD (PET-MAD-S 1.6, learned from r²SCAN without spin), with D3(BJ) added. From 2 choices of reacting atoms it relaxed 165 poses with the bonds half made, tried to climb from 20 of them to saddles, and drove the bonds from 42 other starts, and found 26 paths, repeats included. 6 of the lowest paths were then tried in DFT. The record gives one that runs downhill from the gas if there is one, and otherwise the lowest, preferring those without side reactions. Each saddle has a negative curvature in DFT, and was followed down on both sides. A lower path, or another reaction altogether, may exist. Any barrier between the gas and the path's start wasn't searched for in DFT. Beside those counts, a second search from 31 new starts, with another learned potential, offered DFT one further path. The path that is given came from it. The lowest product was also sought by a second search, from new starts.", "zero_point_terms": "They are harmonic, from the vibrations of 11 atoms at and around the reacting bonds, with all the others held. DFT's are from central differences of 0.03 Å, which soften the turning of an X–H, so that a free H₂'s or HF's reads up to about 200i cm⁻¹. "}, "known_errors": ["Where 17 saddles from the same search were set against experiments, mostly for small molecules on silicon and metals, r²SCAN+rVV10's energy from the gas was off by 0.38 eV on average (70% of their mean size), and too low in 16. Against seven measured activation energies of eliminations from silanes, halodisilanes and germanes in the gas, r²SCAN+rVV10 with zero-point terms was off by 0.18 eV on average (8%), and missed our mark on the changes between like reactions (0.28 eV off, or about 100% of their mean size). On those molecules ωB97M-V (7%) and CCSD(T) (5%) met our marks. The highest step of one atom's removal didn't predict the measured activation energies of eight whole etches of Si and SiO₂, and missed our mark. Three of those, all by halogens or their atoms, had a stage for which no path to a stable product was found, and the other five were off by 0.8 eV on average (about 80%). These checks, and any counts of repeated searches, are from calculations in our DFT code, another code. The quickest 26 of 28 steps that were searched afresh in both codes had the same sort of outcome, though in one a search found only a part of the path. Their r²SCAN+rVV10 barriers and other energies differed by a mean 0.018 eV (under 2%), and by at most 0.05 eV but for two reaction energies (0.13 and 0.28 eV), whose searches probably found different products. The other 2 weren't compared.", "In a random 44 steps with a whole barrier, a harder search from another seed moved that by a mean 0.04 eV (3%), and lowered no highest saddle by over 0.05 eV, but in two it found only a barrier 0.3 or 0.5 eV (5 or 48%) higher. Of eight with a partial or stray path, it lowered one by 1.05 eV (75% of those barriers' mean). Of 11 with no barrier, it gave a saddle in one. ", "Energies are electronic ones, extrapolated to no smearing, with no zero-point, thermal or entropy terms and no spin–orbit coupling. They hold for this slab and coverage, and the slab's size wasn't varied for this case.", "A surface that earlier steps prepared may not be in its lowest form. "], "reacting_bonds": {"mechanism_searched": "The reacting Hf atom gains OH, and the O atom from which it parts gains H.", "site_and_mechanism": "directly", "bonds_to_form": ["Hf81–O114", "O85–H115"], "bonds_to_break": ["O114–H115", "Hf81–O85"]}, "outcome": "Two saddles were found on the path.", "values": [{"quantity": "barrier", "definition": "The energy of saddle 2 less that of the path's start. It's the path's largest rise from a minimum to a later saddle.", "eV": {"r²SCAN+rVV10": 0.95, "HSE06-D3(BJ)": 0.98, "rev-vdW-DF2": 0.92, "RPBE": 0.92, "r²SCAN+rVV10 on a finer k-mesh": 0.95}, "agreement": "The slab's 3 methods with dispersion span 0.06 eV, or 6% of r²SCAN+rVV10's value.", "zero_point_term_to_add_eV": {"r²SCAN+rVV10": -0.04}}, {"quantity": "saddle's energy from the gas", "definition": "The energy of saddle 2 less that of the reactants apart. It's negative where the saddle lies below the gas's level.", "eV": {"r²SCAN+rVV10": -0.11, "HSE06-D3(BJ)": 0.08, "rev-vdW-DF2": 0.02, "RPBE": 0.47, "r²SCAN+rVV10 on a finer k-mesh": -0.11}, "agreement": "The slab's 3 methods with dispersion disagree on the sign, and span 0.19 eV, or 173% of r²SCAN+rVV10's value. RPBE, without dispersion, has the opposite sign to r²SCAN+rVV10.", "zero_point_term_to_add_eV": {"r²SCAN+rVV10": 0.06}}, {"quantity": "reverse barrier", "definition": "The energy of saddle 1 less that of intermediate 1. It's the largest such rise on the way back from the path's end. Each method takes its own largest such value, among the sound states that it calculated, so in rev-vdW-DF2 and RPBE it's from the path's end to saddle 2.", "eV": {"r²SCAN+rVV10": 0.03, "HSE06-D3(BJ)": 0.04, "rev-vdW-DF2": 0.04, "RPBE": 0.07, "r²SCAN+rVV10 on a finer k-mesh": 0.03}, "agreement": "The slab's 3 methods with dispersion span 0.01 eV.", "zero_point_term_to_add_eV": {"r²SCAN+rVV10": -0.06}}, {"quantity": "adsorption energy", "definition": "The energy of the path's start less that of the reactants apart. It's negative where the gas binds, before it reacts. Only places near the reacting sites were searched.", "eV": {"r²SCAN+rVV10": -1.05, "HSE06-D3(BJ)": -0.9, "rev-vdW-DF2": -0.89, "RPBE": -0.44, "r²SCAN+rVV10 on a finer k-mesh": -1.05}, "agreement": "The slab's 3 methods with dispersion agree on the sign, and span 0.16 eV, or 15% of r²SCAN+rVV10's value. RPBE, without dispersion, has the same sign as r²SCAN+rVV10.", "zero_point_term_to_add_eV": {"r²SCAN+rVV10": 0.1}}, {"quantity": "reaction energy", "definition": "The energy of the path's end less that of the reactants apart. It's negative where the step releases energy. The product is the minimum in which this path ends, and may not be the lowest.", "eV": {"r²SCAN+rVV10": -0.12, "HSE06-D3(BJ)": 0.03, "rev-vdW-DF2": -0.02, "RPBE": 0.41, "r²SCAN+rVV10 on a finer k-mesh": -0.12}, "agreement": "The slab's 3 methods with dispersion lie on both sides of zero, and span 0.15 eV, or 125% of r²SCAN+rVV10's value. RPBE, without dispersion, has the opposite sign to r²SCAN+rVV10.", "zero_point_term_to_add_eV": {"r²SCAN+rVV10": 0.07}}, {"quantity": "reaction energy to the lowest product found", "definition": "The same equation's energy, to the lowest product of a separate search over sites and conformers, which a learned potential proposed and DFT relaxed. No path to that product was calculated. This case's series take this value. Its route or site: directly. In it Hf81 is bonded to F112, F111, O114, O78, O98 and O105; O85 is bonded to H115 and Si61; O114 is bonded to H116 and Hf81; H115 is bonded to O85. The lowest product also has Hf81–O98 and Hf81–O105 formed, and O57–Hf81 parted, which its energy includes.", "eV": {"r²SCAN+rVV10": -0.33, "HSE06-D3(BJ)": -0.16, "rev-vdW-DF2": -0.27, "RPBE": 0.02, "r²SCAN+rVV10 on a finer k-mesh": -0.33}, "agreement": "The slab's 3 methods with dispersion agree on the sign, and span 0.17 eV, or 52% of r²SCAN+rVV10's value."}], "rate_constants": {"about": "log₁₀ of rates in s⁻¹ over one saddle at one site, by harmonic transition-state theory. Each takes its method's energies, and r²SCAN+rVV10's quantum vibrations of the atoms that the zero-point terms cover, with those under 50 cm⁻¹ raised to that. The spread is that of the methods with dispersion. It isn't the whole error, since tunnelling, other paths, anharmonic motion and the other atoms' entropy are left out. None is given where a barrier is too low for the theory, or from a molecule that the method binds by under 3kT. They haven't been checked against measurements, and aren't rates of growth or etching.", "tables": [{"of": "From the gas over saddle 2. It's for a free site and an ideal gas at 1 Torr, and holds while adsorbed molecules mostly desorb again. None is given where they would mostly fill the site.", "rates": [{"celsius": 250, "log10_per_second": {"r²SCAN+rVV10": 2.5, "HSE06-D3(BJ)": 0.8, "rev-vdW-DF2": 1.3, "RPBE": -3.0}, "spread_in_decades": 1.7}, {"celsius": 600, "log10_per_second": {"r²SCAN+rVV10": 2.4, "HSE06-D3(BJ)": 1.4, "rev-vdW-DF2": 1.7, "RPBE": -0.9}, "spread_in_decades": 1.0}]}, {"of": "From the path's start over saddle 2. The molecule can desorb instead, so this doesn't rank gases by how readily they react.", "rates": [{"celsius": 25, "log10_per_second": {"r²SCAN+rVV10": -3.0, "HSE06-D3(BJ)": -3.4, "rev-vdW-DF2": -2.4, "RPBE": -2.4}, "spread_in_decades": 1.0}, {"celsius": 250, "log10_per_second": {"r²SCAN+rVV10": 3.6, "HSE06-D3(BJ)": 3.3, "rev-vdW-DF2": 3.9, "RPBE": 3.9}, "spread_in_decades": 0.6}, {"celsius": 600, "log10_per_second": {"r²SCAN+rVV10": 7.1, "HSE06-D3(BJ)": 6.9, "rev-vdW-DF2": 7.3, "RPBE": 7.3}, "spread_in_decades": 0.4}]}]}, "states": {"about": "All of these are r²SCAN+rVV10's, unless a key names another method. An atom's number is its place in the cell, and a bonded neighbour is any atom within about 1.3 times the sum of the covalent radii, which at a saddle can be a mere contact. Energies count from the surface before the step, with any arriving gas far away. An imaginary wavenumber is from DFT's curvature along a direction that the optimiser's model gave, so its size is roughly a lower limit. Stiff vibrations are the harmonic ones above 1300 cm⁻¹, of the atoms around the reacting bonds alone. A slab's gap and edges are those of the whole thin slab at its k-points, surface states and underside included, so they aren't the material's own. Where a molecule has no bound empty level, its LUMO is a state of its box. The dipole is the whole cell's, and is positive where its positive end is on top. Bader's charges are from VASP's smooth valence density, in basins that critic2 found, and in tests lay up to 0.23 e from those of our DFT code (about 6% of Si's, and 10% of H's). ", "in_order": [{"state": "the surface before the step", "is": "a minimum", "lengths_Å": {"Hf81–O85": 1.94}, "stiff_vibrations_per_cm": [3673], "bonded_neighbours_Å": {"Hf81": "F111 1.90, F112 1.95, O78 1.93, O85 1.94, O57 2.34", "O85": "Si61 1.60, Hf81 1.94"}, "bader_charges_e": {"Hf81": 2.7, "O85": -1.45}, "gap_eV": {"r²SCAN+rVV10": 6.49, "HSE06-D3(BJ)": 7.62}, "band_edges_from_the_vacuum_eV": {"r²SCAN+rVV10": {"highest_filled": -8.31, "lowest_empty": -1.82}, "HSE06-D3(BJ)": {"highest_filled": -9.23, "lowest_empty": -1.62}}, "dipole_e_Å": -0.37, "angles_deg": {"Hf81–O85–Si61": 154}}, {"state": "the arriving gas", "is": "a molecule of H₂O", "lengths_Å": {"O114–H115": 0.96}, "stiff_vibrations_per_cm": [1629, 3778, 3882], "bonded_neighbours_Å": {"O114": "H115 0.96, H116 0.96", "H115": "O114 0.96"}, "bader_charges_e": {"O114": -1.25, "H115": 0.62}, "homo_lumo_gap_eV": {"r²SCAN+rVV10": 7.19, "HSE06-D3(BJ)": 7.95}}, {"state": "the path's start", "is": "a minimum", "energy_eV": -1.05, "lengths_Å": {"Hf81–O114": 2.29, "O85–H115": 2.51, "O114–H115": 0.97, "Hf81–O85": 1.97}, "stiff_vibrations_per_cm": [1623, 3683, 3711, 3793], "bonded_neighbours_Å": {"Hf81": "F111 1.90, F112 2.00, O78 1.95, O85 1.97, O114 2.29, O57 2.38", "O85": "Si61 1.59, Hf81 1.97", "O114": "H115 0.97, H116 0.97, Hf81 2.29", "H115": "O114 0.97"}, "bader_charges_e": {"Hf81": 2.73, "O85": -1.47, "O114": -1.31, "H115": 0.68, "sum over the atoms from the gas": 0.06}, "gap_eV": {"r²SCAN+rVV10": 6.55, "HSE06-D3(BJ)": 7.64}, "dipole_e_Å": -0.29}, {"state": "saddle 1", "is": "a saddle", "energy_eV": -0.26, "lengths_Å": {"Hf81–O114": 2.07, "O85–H115": 1.11, "O114–H115": 1.35, "Hf81–O85": 2.2}, "angles_deg": {"H115–O114–Hf81": 78, "O85–Hf81–O114": 65, "O114–H115–O85": 139, "Hf81–O85–H115": 77}, "imaginary_wavenumber_per_cm": 433, "stiff_vibrations_per_cm": [1927, 3714, 3847], "bonded_neighbours_Å": {"Hf81": "F111 1.91, F112 1.95, O78 1.97, O114 2.07, O85 2.20, O57 2.37", "O85": "H115 1.11, Si61 1.63, Hf81 2.20", "O114": "H116 0.96, Hf81 2.07", "H115": "O85 1.11"}, "bader_charges_e": {"Hf81": 2.74, "O85": -1.48, "O114": -1.3, "H115": 0.66, "sum over the atoms from the gas": 0.02}, "gap_eV": {"r²SCAN+rVV10": 6.59, "HSE06-D3(BJ)": 7.72}, "dipole_e_Å": -0.37}, {"state": "intermediate 1", "is": "a minimum", "energy_eV": -0.29, "lengths_Å": {"Hf81–O114": 2.01, "O85–H115": 1.01, "O114–H115": 1.63, "Hf81–O85": 2.26}, "stiff_vibrations_per_cm": [2949, 3720, 3873], "bonded_neighbours_Å": {"Hf81": "F111 1.91, F112 1.95, O78 1.99, O114 2.01, O85 2.26, O57 2.36", "O85": "H115 1.01, Si61 1.65, Hf81 2.26", "O114": "H116 0.96, Hf81 2.01", "H115": "O85 1.01"}, "bader_charges_e": {"Hf81": 2.73, "O85": -1.5, "O114": -1.3, "H115": 0.7, "sum over the atoms from the gas": 0.05}, "gap_eV": {"r²SCAN+rVV10": 6.44, "HSE06-D3(BJ)": 7.57}, "dipole_e_Å": -0.38}, {"state": "saddle 2", "is": "a saddle", "energy_eV": -0.11, "lengths_Å": {"Hf81–O114": 1.97, "O85–H115": 0.98, "O114–H115": 1.68, "Hf81–O85": 2.87}, "angles_deg": {"H115–O114–Hf81": 96, "O85–Hf81–O114": 58, "O114–H115–O85": 134, "Hf81–O85–H115": 72}, "stiff_vibrations_per_cm": [3364, 3664, 3864], "bonded_neighbours_Å": {"Hf81": "F111 1.93, F112 1.95, O114 1.97, O78 1.98, O57 2.46, O98 2.54", "O85": "H115 0.98, Si61 1.62", "O114": "H116 0.96, Hf81 1.97", "H115": "O85 0.98"}, "bader_charges_e": {"Hf81": 2.72, "O85": -1.51, "O114": -1.29, "H115": 0.7, "sum over the atoms from the gas": 0.07}, "gap_eV": {"r²SCAN+rVV10": 6.45, "HSE06-D3(BJ)": 7.56}, "dipole_e_Å": -0.06, "other_bonds_since_the_reactants": "Hf81–O98 formed"}, {"state": "the path's end", "is": "a minimum", "energy_eV": -0.12, "lengths_Å": {"Hf81–O114": 1.96, "O85–H115": 0.98, "O114–H115": 1.69, "Hf81–O85": 3.17}, "stiff_vibrations_per_cm": [3294, 3404, 3868], "bonded_neighbours_Å": {"Hf81": "F111 1.93, F112 1.96, O114 1.96, O78 1.97, O98 2.39, O57 2.61", "O85": "H115 0.98, Si61 1.61", "O114": "H116 0.96, Hf81 1.96", "H115": "O85 0.98"}, "bader_charges_e": {"Hf81": 2.7, "O85": -1.51, "O114": -1.28, "H115": 0.71, "sum over the atoms from the gas": 0.09}, "gap_eV": {"r²SCAN+rVV10": 6.3, "HSE06-D3(BJ)": 7.52}, "dipole_e_Å": 0.04, "other_bonds_since_the_reactants": "Hf81–O98 formed"}]}, "structures": {"about": "Positions in Å of the reacting groups and the atoms that hold them, with the vacuum along +z. The minima and saddles are r²SCAN+rVV10's. The slab is periodic in its plane, so two bonded atoms may be printed a cell apart.", "the path's start": "O57 5.35 11.23 11.63; Si61 7.42 14.14 11.87; O78 3.51 13.12 12.49; Hf81 4.93 12.43 13.63; O85 6.42 13.52 12.94; O98 1.37 11.18 13.86; F111 4.35 13.33 15.21; F112 4.24 10.61 14.10; O114 6.71 11.48 14.70; H115 7.56 11.81 14.38; H116 6.80 10.52 14.77", "saddle 1": "O57 5.36 11.14 11.73; Si61 7.49 14.13 11.84; O78 3.64 13.09 12.42; Hf81 4.85 12.27 13.75; O85 6.54 13.45 12.98; O98 1.32 11.18 13.82; F111 4.08 13.27 15.18; F112 4.08 10.53 14.17; O114 6.68 11.80 14.59; H115 7.03 12.75 13.69; H116 7.19 11.00 14.74", "saddle 2": "O57 5.18 11.08 11.79; Si61 7.44 14.15 11.83; O78 3.54 13.13 12.42; Hf81 4.18 11.94 13.88; O85 6.36 13.50 12.84; O98 1.74 11.31 13.63; F111 3.21 12.86 15.26; F112 3.96 10.06 14.32; O114 5.93 12.07 14.79; H115 6.66 13.08 13.67; H116 6.22 11.64 15.60", "the path's end": "O57 5.18 11.05 11.89; Si61 7.49 14.09 11.82; O78 3.45 13.04 12.51; Hf81 3.89 11.85 14.01; O85 6.38 13.32 12.70; O98 1.62 11.22 13.64; F111 2.89 12.78 15.36; F112 3.81 9.96 14.50; O114 5.63 12.22 14.84; H115 6.48 13.04 13.64; H116 6.01 11.94 15.68"}, "run_times": ["r²SCAN+rVV10 relaxation in VASP, with the learned potential PET-MAD choosing the steps (111 atoms): 1,388 s on 16 vCPUs (AMD EPYC).", "r²SCAN+rVV10 single point in VASP, after a rough start in RPBE, 28 runs (111 to 116 atoms): 278 to 2,100 s each on 32 vCPUs (AMD EPYC, Intel Xeon).", "search for the lowest product with the learned potential PET-MAD and D3(BJ), 4 runs (113 to 116 atoms): 410 to 835 s each on 16 vCPUs (AMD EPYC).", "r²SCAN+rVV10 relaxation in VASP, with the learned potential PET-MAD choosing the steps, 15 runs (111 to 116 atoms): 326 to 2,235 s each on 32 vCPUs (AMD EPYC, Intel Xeon).", "r²SCAN+rVV10 relaxation of a molecule in VASP, with the learned potential PET-MAD choosing the steps, 2 runs (2 to 3 atoms): 79 to 112 s each on 8 vCPUs (AMD EPYC).", "r²SCAN+rVV10 single point of a molecule in VASP, after a rough start in RPBE, 3 runs (2 to 3 atoms): 53 to 94 s each on 8 vCPUs (AMD EPYC, Intel Xeon).", "relaxations with the learned potential PET-MAD and D3(BJ) (113 atoms): 554 s on 8 vCPUs (AMD EPYC).", "search for the step's paths with the learned potential PET-MAD and D3(BJ) (116 atoms): 15,194 s on 16 vCPUs (AMD EPYC).", "starts for a second search with the learned potential PET-MAD and D3(BJ) (116 atoms): 601 s on 8 vCPUs (AMD EPYC).", "searches for saddles and their ends with a learned potential, and not DFT (116 atoms): 118 s on one shared H100.", "single points on a second search's paths with the learned potential PET-MAD and D3(BJ) (116 atoms): 99 s on 4 vCPUs (AMD EPYC).", "r²SCAN+rVV10 search for saddles and their ends in VASP, with the learned potential PET-MAD choosing the steps (116 atoms): 7,463 s on 32 vCPUs (Intel Xeon).", "first guesses at the step's saddles with the learned potential PET-MAD and D3(BJ) (116 atoms): 354 s on 16 vCPUs (AMD EPYC).", "relaxations with a learned potential, and not DFT (116 atoms): 58 s on one shared H100.", "checks of the proposed structures with the learned potential PET-MAD and D3(BJ) (116 atoms): 22 s on 8 vCPUs (AMD EPYC).", "rev-vdW-DF2 single point in VASP, after a rough start in RPBE, 7 runs (113 to 116 atoms): 237 to 724 s each on 16 vCPUs (AMD EPYC, Intel Xeon).", "RPBE single point in VASP, after a rough start in RPBE, 7 runs (113 to 116 atoms): 147 to 438 s each on 16 vCPUs (AMD EPYC, Intel Xeon).", "HSE06-D3(BJ) single point in VASP, after a rough start in RPBE, 7 runs (113 to 116 atoms): 616 to 2,135 s each on 32 vCPUs (AMD EPYC, Intel Xeon).", "rev-vdW-DF2 single point of a molecule in VASP, after a rough start in RPBE (3 atoms): 38 s on 8 vCPUs (Intel Xeon).", "RPBE single point of a molecule in VASP, after a rough start in RPBE (3 atoms): 19 s on 8 vCPUs (Intel Xeon).", "HSE06-D3(BJ) single point of a molecule in VASP, after a rough start in RPBE (3 atoms): 25 s on 8 vCPUs (Intel Xeon).", "r²SCAN+rVV10 force constants by finite differences in VASP, 6 runs (113 to 116 atoms): 5,014 to 7,098 s each on 32 vCPUs (AMD EPYC, Intel Xeon).", "r²SCAN+rVV10 force constants by finite differences in VASP (3 atoms): 425 s on 8 vCPUs (Intel Xeon)."]}